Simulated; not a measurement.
{"formula": "CuGaTe2", "space_group": "R3m", "property": "Seebeck coefficient against doping and temperature", "of": {"carriers": "holes"}, "method": {"name": "Boltzmann equation at a constant relaxation time, on r²SCAN's bands with spin–orbit coupling and without rVV10", "program": "The DFT code and BoltzTraP2 26.3.1", "known_error": "In our tests on six undoped semimetals at 300 K, it had the wrong sign in four, and missed the measured coefficients by 9 to 177 μV/K. In later tests with the DFT code on ScAs and WSi₂, whose bands overlap by over 1 eV, it had the right signs, and missed their small coefficients by up to 7 μV/K. Our only test on a doped crystal whose bands overlap by over 0.1 eV in r²SCAN was Cu₃SbSe₄, which is really a semiconductor, and there it missed measured coefficients by up to 340 μV/K."}, "notes": ["BoltzTraP2 interpolated the bands from 702 k-points that symmetry leaves distinct, and misses further points near the edges by about 2 meV.", "Each mass is that of one parabolic band with as many holes and the same conductivity or Seebeck coefficient. Those are of the holes alone, and count the undoped crystal's own among them.", "The values without an axis are for grains of all orientations side by side.", "While one sign of carrier conducts, the coefficient depends on how the relaxation time changes with energy, and not on its length. The second set of values has scattering in proportion to the density of states, which in doped crystals missed measurements by more, nearly always falling short, and sometimes had the wrong sign. Among undoped semimetals it had the measured sign in CoSi, NbP, NbAs, TaAs and ScAs, but on r²SCAN's bands not in Fe₂VAl.", "Doping only moves the Fermi level in the static crystal's bands, which is crude at 10²¹ per cm³. Phonon drag and polarons are left out, and whether the crystal can be so doped or so heated isn't calculated.", "The remaining notes are on the crystal's structure and ground state.", "r²SCAN+rVV10 puts Cu's and Ag's filled d levels too high, so such a compound's gap is typically 0.6 to 1.1 eV too narrow, and can close."], "caution": "Some of these results are doubtful; see the notes after them.", "values": {"net_doping_per_cm3": [1e+18, 1e+19, 1e+20, 1e+21], "seebeck_coefficient_microvolt_per_K": {"300 K": [-14, -14, -9, 24], "600 K": [-38, -37, -30, 39], "900 K": [-52, -51, -43, 41]}, "seebeck_coefficient_with_scattering_by_density_of_states_microvolt_per_K": {"300 K": [-32, -31, -25, 11], "600 K": [-38, -38, -33, 20], "900 K": [-41, -40, -36, 18]}, "seebeck_coefficient_by_axis_microvolt_per_K": {"a": {"300 K": [-3, -2, 4, 26], "600 K": [-23, -22, -12, 46], "900 K": [-34, -33, -23, 54]}, "c": {"300 K": [-41, -41, -45, 8], "600 K": [-79, -79, -81, -23], "900 K": [-103, -103, -105, -53]}}, "conductivity_over_relaxation_time_1e18_per_ohm_m_s": {"300 K": [34, 34, 33, 37], "600 K": [39, 38, 37, 41], "900 K": [45, 45, 43, 45]}, "conductivity_over_relaxation_time_by_axis_1e18_per_ohm_m_s": {"a": {"300 K": [36, 36, 36, 51], "600 K": [42, 42, 41, 55], "900 K": [50, 50, 49, 59]}, "c": {"300 K": [30, 30, 27, 8.8], "600 K": [32, 32, 29, 12], "900 K": [36, 35, 32, 16]}}, "undoped_seebeck_coefficient_microvolt_per_K": {"300 K": -14, "600 K": -38, "900 K": -52}, "undoped_seebeck_coefficient_with_scattering_by_density_of_states_microvolt_per_K": {"300 K": -32, "600 K": -38, "900 K": -41}, "undoped_seebeck_coefficient_by_axis_microvolt_per_K": {"a": {"300 K": -3, "600 K": -23, "900 K": -34}, "c": {"300 K": -41, "600 K": -78, "900 K": -103}}, "undoped_conductivity_over_relaxation_time_1e18_per_ohm_m_s": {"300 K": 34, "600 K": 39, "900 K": 45}, "undoped_conductivity_over_relaxation_time_by_axis_1e18_per_ohm_m_s": {"a": {"300 K": 36, "600 K": 42, "900 K": 50}, "c": {"300 K": 30, "600 K": 32, "900 K": 36}}, "undoped_carriers_of_each_sign_per_cm3": {"300 K": 2.1e+20, "600 K": 2.6e+20, "900 K": 3.3e+20}, "fermi_level_below_the_valence_band_top_eV": {"300 K": [0.13, 0.13, 0.15, 0.33], "600 K": [0.13, 0.13, 0.15, 0.33], "900 K": [0.13, 0.13, 0.15, 0.32]}, "conductivity_mass_in_electron_masses": {"300 K": [0.52, 0.53, 0.56, 0.78], "600 K": [0.6, 0.6, 0.62, 0.77], "900 K": [0.66, 0.66, 0.68, 0.77]}, "seebeck_mass_in_electron_masses": {"300 K": [0.96, 0.97, 0.97, 1.0], "600 K": [0.94, 0.94, 0.94, 1.1], "900 K": [0.97, 0.98, 0.98, 1.1]}, "highest_power_factor_over_relaxation_time_1e10_W_per_m_K2_s": {"300 K": 2.2, "600 K": 6.1, "900 K": 7.6}, "doping_at_that_power_factor_per_cm3": {"300 K": 1e+21, "600 K": 1e+21, "900 K": 1e+21}, "seebeck_coefficient_at_that_power_factor_microvolt_per_K": {"300 K": 24, "600 K": 39, "900 K": 41}, "overlap_of_these_bands_eV": 0.32}, "structure": {"cell": {"a": 4.258, "c": 20.685}, "sites": [["Cu", "3a", 0, 0, 0], ["Ga", "3a", 0, 0, 0.4849], ["Te", "3a", 0, 0, 0.3617], ["Te", "3a", 0, 0, 0.8743]], "relaxed_in": "r²SCAN+rVV10", "starting_structure": "a calculated one from the Materials Project"}, "ground_state": {"method": "r²SCAN+rVV10", "program": "dft", "energy_above_hull_meV_per_atom": 61, "magnetic_order": "none"}, "notes_on_the_results": {"notes": ["The undoped crystal's own electrons and holes change the coefficient by 10 μV/K or more up to 10²⁰ per cm³ at 300 K, up to 10²¹ at 600 K and up to 10²¹ at 900 K, and the second set's often at heavier doping and lower temperature too. Those values, of which some even have their sign reversed, hang on the overlap, and on giving electrons and holes the same relaxation time. r²SCAN can close a real gap. HSE06 gives these bands no gap.", "The bands have an overlap of 0.32 eV, against an overlap of 0.35 eV without spin–orbit coupling. A narrow gap or an overlap can change much with the method, and these results with it.", "Within 0.3 eV of their top, the valence bands have maxima at a point near k = (0.02, 0.04, 0.56) (6 valleys, in one spin–orbit branch), at a point near k = (0, 0, 0.83) (2 valleys, in one spin–orbit branch, 0.03 eV lower) and at Γ (one valley, 0.08 eV lower). Here k is in the reciprocal axes of the conventional cell. Valleys with a barrier of under 15 meV between them count as one. Where the coupling parts the spins, a valley that is named for a point may lie beside it.", "If the real crystal has a gap, even HSE06 may leave it too narrow or closed, since the structure was relaxed without one, which can move the bonds that set it.", "The undoped values hang on the overlap, and the coefficient above all on the assumption that electrons and holes have the same relaxation time.", "The highest power factor is sought among the dopings of 10¹⁷ to 10²¹ per cm³ that give the coefficient the carriers' own sign, and leave the Fermi level within 0.5 eV of the overlap. At 300, 600 and 900 K it is still rising at one of those limits. At 300, 600 and 900 K its coefficient is under 100 μV/K in size, so the carriers' own conduction of heat would leave a poor thermoelectric.", "The remaining notes are on the crystal's structure and ground state.", "The crystal lies 61 meV per atom above another structure of this formula, a measured one (COD 1542204) in space group I-42d."]}, "run_times": {"this_property": ["r²SCAN single point, 2 runs (4 atoms): 5 s (108 k-points) and 26 s (2,048 k-points) on 4 vCPUs (Intel Xeon).", "r²SCAN single point with band energies, 2 runs (4 atoms, 500 k-points): 16 s (bands at 213 k-points) and 25 s (bands at 8 k-points) on 4 vCPUs (Intel Xeon).", "r²SCAN single point with band energies (4 atoms, 500 k-points, bands at 663 k-points): 13 s on 16 vCPUs (AMD EPYC).", "r²SCAN+SOC single point with band energies, 4 runs (4 atoms, 500 k-points): from 12 s (bands at 48 k-points) to 24 s (bands at 256 k-points) on 16 vCPUs (AMD EPYC), summing to 77 s.", "BoltzTraP2, band interpolation and Boltzmann transport (4 atoms, 10 bands, 702 irreducible k-points): 28 s on 4 vCPUs (Intel Xeon).", "BoltzTraP2, band interpolation and search for valleys (4 atoms, 10 bands, 702 irreducible k-points): 30 s on 4 vCPUs (Intel Xeon).", "Together these used 33 vCPU-minutes."]}}